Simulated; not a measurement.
{"formula": "RhP3O9", "space_group": "Cc", "property": "Bader charges", "method": {"name": "r²SCAN, with Bader's analysis of the density", "program": "our DFT code", "known_error": "In our tests on over 100 crystals, our DFT code's and VASP's mean charges of an element differed by 0.01 e in the median, and by about 0.3 e at most, in perchlorates, where our DFT code's match a calculation with all the electrons."}, "notes": ["Sites are numbered by element in the order of the structure's list, and are given only where an element's atoms differ by 0.05 e or more.", "A Bader charge is not an oxidation state: in a salt it's usually smaller, and in an alloy it also counts how the atoms share the space.", "Our own script averages the atoms' charges, and gives any maximum of the density on a bond between two like atoms of a non-metal or metalloid to those atoms.", "The remaining notes are on the crystal's structure and ground state.", "A real form can lie above another if it is made at high pressure or temperature. DFT can also misrank two forms, as r²SCAN puts rutile above anatase, and hcp Co above bcc.", "In our tests on compounds of Rh, Ir, Pd, Pt or Au with oxygen or a halogen, the gap in r²SCAN was typically 30 to 50% narrower than HSE06's, which may itself be too wide."], "caution": "The crystal's structure or ground state is in some doubt; see the notes after the results.", "values": {"mean_charges_e": {"Rh": 1.62, "P": 3.9, "O": -1.48}, "charges_of_unlike_sites_e": {"O1": -1.41, "O2": -1.42, "O3": -1.42, "O4": -1.42, "O5": -1.41, "O6": -1.43, "O7": -1.42, "O8": -1.42, "O9": -1.6, "O10": -1.44, "O11": -1.59, "O12": -1.61, "O13": -1.6, "O14": -1.6, "O15": -1.6, "O16": -1.6, "O17": -1.6, "O18": -1.61, "O19": -1.42, "O20": -1.42, "O21": -1.42, "O22": -1.4, "O23": -1.43, "O24": -1.41, "O25": -1.41, "O26": -1.42, "O27": -1.4}, "mean_basin_volumes_Å3": {"Rh": 11.7, "P": 2.8, "O": 14.9}}, "structure": {"cell": {"a": 13.063, "b": 19.136, "c": 9.342, "beta": 127.12}, "sites": [["Rh", "4a", 0, 0.08, 0], ["Rh", "4a", 0.0024, 0.4115, 0.0044], ["Rh", "4a", 0.479, 0.2559, 0.9684], ["P", "4a", 0.1233, 0.1961, 0.3012], ["P", "4a", 0.1265, 0.1358, 0.807], ["P", "4a", 0.1443, 0.4746, 0.8383], ["P", "4a", 0.2239, 0.3541, 0.7118], ["P", "4a", 0.2501, 0.314, 0.2545], ["P", "4a", 0.266, 0.0184, 0.7743], ["P", "4a", 0.3484, 0.1379, 0.6565], ["P", "4a", 0.3523, 0.1966, 0.1569], ["P", "4a", 0.3681, 0.4679, 0.685], ["O", "4a", 0.0058, 0.2081, 0.2904], ["O", "4a", 0.0179, 0.1126, 0.8086], ["O", "4a", 0.041, 0.4691, 0.8609], ["O", "4a", 0.0919, 0.1669, 0.6368], ["O", "4a", 0.0973, 0.1672, 0.1333], ["O", "4a", 0.1284, 0.309, 0.5572], ["O", "4a", 0.135, 0.4658, 0.2282], ["O", "4a", 0.1352, 0.3365, 0.0726], ["O", "4a", 0.1504, 0.4031, 0.7589], ["O", "4a", 0.1599, 0.0202, 0.1137], ["O", "4a", 0.2097, 0.2637, 0.3504], ["O", "4a", 0.2162, 0.1448, 0.4625], ["O", "4a", 0.2197, 0.0726, 0.8532], ["O", "4a", 0.2174, 0.189, 0.9661], ["O", "4a", 0.2724, 0.4042, 0.6271], ["O", "4a", 0.2815, 0.477, 0.029], ["O", "4a", 0.3331, 0.0622, 0.7078], ["O", "4a", 0.3354, 0.2681, 0.2246], ["O", "4a", 0.3329, 0.3228, 0.8856], ["O", "4a", 0.3351, 0.3673, 0.392], ["O", "4a", 0.3517, 0.1883, 0.7812], ["O", "4a", 0.3683, 0.019, 0.4429], ["O", "4a", 0.3666, 0.1384, 0.274], ["O", "4a", 0.3999, 0.4943, 0.8583], ["O", "4a", 0.4592, 0.1414, 0.6487], ["O", "4a", 0.4594, 0.2076, 0.1436], ["O", "4a", 0.4822, 0.4492, 0.6916]], "relaxed_in": "r²SCAN", "starting_structure": "a calculated one from the Materials Project"}, "ground_state": {"method": "r²SCAN", "program": "our DFT code", "energy_above_hull_meV_per_atom": 8, "magnetic_order": "none"}, "notes_on_the_results": {"notes": ["The remaining notes are on the crystal's structure and ground state.", "The crystal lies 8 meV per atom above another structure of this formula, one built by analogy with a form of IrP₃O₉, in space group P-1."]}, "run_times": {"this_property": ["Our DFT code, r²SCAN single point with Bader charges (78 atoms, 45 k-points): 2.4 min on 16 vCPUs (AMD EPYC)."]}}